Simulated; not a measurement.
{"formula": "BaPr2Sc2O7", "space_group": "P4_2/mnm", "property": "point defect", "of": {"defect": "Pr on Ba's site"}, "method": {"name": "HSE06 supercell at one k-point, with the atoms held where r²SCAN left them after a search in PBEsol, and corrected for its size, with the 4f electrons of Pr held in the core, as many as Pr³⁺ has", "program": "VASP 6.6.1, with our DFT code for the band gap and the permittivities, and pydefect 0.10.1 for the correction", "known_error": "This sort of defect wasn't checked systematically, but donors' levels deeper than 0.1 eV were 0.3 eV from measured ones on average, and anion vacancies' 0.5 eV; any level at which the 4f shell of Pr gains or loses an electron is missing, and so is any charge that needs one."}, "notes": ["Charges from +1 to −1 were calculated, in a supercell of 192 atoms whose images lie 11.6 Å apart. There, at one mean-value k-point, away from Γ, VASP relaxed ten defect structures with PBEsol, and then, with r²SCAN, the best at each charge that the defect held. A relaxation stops, often at its first step in the second functional, once it is predicted to gain under 4 meV more in the first or 8 meV in the second, and that gain is counted. One that runs out of steps may have up to 50 meV left. The size correction (after Kumagai and Oba) uses a static permittivity of 21.", "The remaining notes are on the crystal's structure and ground state.", "Pr is calculated as trivalent, with its 4f electrons held in the core, so their moment and levels are left out. Its PAW file is pslibrary's, regenerated with an added f projector that was set by agreement with VASP.", "Pr's filled 4f level can really lie above the anions' bands, and narrow the gap greatly.", "The gap in r²SCAN is usually too narrow, unless a real 4f level lies inside it."], "caution": "Some of these results are doubtful; see the notes after them.", "values": {"stable_charges": null, "transition_levels": null}, "structure": {"cell": {"a": 5.812, "c": 20.51}, "sites": [["Ba", "4f", 0.2408, 0.2408, 0], ["Pr", "8j", 0.2278, 0.2278, 0.1836], ["Sc", "8j", 0.2436, 0.2436, 0.3996], ["O", "4e", 0, 0, 0.0939], ["O", "4e", 0, 0, 0.3736], ["O", "4g", 0.283, 0.717, 0], ["O", "8h", 0, 0.5, 0.1116], ["O", "8j", 0.3087, 0.3087, 0.2918]], "relaxed_in": "r²SCAN", "starting_structure": "a calculated one from the Materials Project"}, "ground_state": {"method": "r²SCAN", "program": "our DFT code", "energy_above_hull_meV_per_atom": 0, "magnetic_order_without_4f_moments": "none"}, "notes_on_the_results": {"notes": ["VASP then ran HSE06 on three of the defect's structures and on the perfect cell, with the atoms held. Those are the states that were stable in r²SCAN or might become so, and the hybrid hasn't tested any other charge. The valence-band top is the perfect cell's highest level, moved by r²SCAN's step from its k-point to the true top, and the gap of 5.2 eV is HSE06's by our DFT code. The 4f electrons of Pr are held in the core, so any band edge, level or trapping that they would bring is left out.", "Its levels in HSE06 aren't settled, since not every run finished soundly.", "Counting from the valence-band top, the study from r²SCAN's energies, in the same gap, has (+1/0) shallow, about 0.025 eV from the conduction-band bottom by a hydrogen-like model.", "These further numbers aren't settled. By HSE06's own states, at +1 and 0, (+1/0) lies 0.17 eV inside the conduction band, and the charge is +1 throughout the gap."]}, "run_times": {"this_property": ["Our DFT code, r²SCAN single point (48 atoms, 16 k-points): 26 s on 4 vCPUs (AMD EPYC).", "Our DFT code, HSE06 single point with band energies (48 atoms, 16 k-points, bands at 1 k-point): 3.0 min on 32 vCPUs (Intel Xeon).", "Our DFT code, r²SCAN single point with band energies (48 atoms, 36 k-points, bands at 4 k-points): 16 s on 16 vCPUs (AMD EPYC).", "Our DFT code, r²SCAN DFPT Γ-point phonons, permittivity and Born charges with their ground state (48 atoms, 16 k-points, 16-point k-mesh for the field's response in a reduced basis): 40 min on 16 vCPUs (AMD EPYC).", "pydefect, finite-size charge corrections, 15 runs: 2 to 13 s each on 4 vCPUs, summing to 59 s.", "Its runs, timed or not, include those on the perfect crystal, and the semilocal search for the defect's structures."]}}